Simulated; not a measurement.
{"formula": "CaGeWO6", "space_group": "P-31c", "property": "band gap", "method": {"name": "HSE06, without phonons or spin–orbit coupling, but for the values that name the coupling", "program": "dft"}, "notes": ["HSE06's band edges were sought on its k-mesh, at points where the ground state's bands lie at or near their edges, and where its own levels pointed to a narrower gap. So a place that symmetry doesn't fix is usually taken from those bands, and is only rough.", "The change that spin–orbit coupling makes to the gap is from HSE06 made self-consistent with it.", "Coordinates of k are in the reciprocal axes of the conventional cell."], "structure": {"cell": {"a": 5.062, "c": 10.021}, "sites": [["Ca", "2b", 0, 0, 0], ["Ge", "2c", "1/3", "2/3", 0.25], ["W", "2d", "2/3", "1/3", 0.25], ["O", "12i", 0.004, 0.3786, 0.1448]], "relaxed_in": "r²SCAN", "starting_structure": "a calculated one from the Alexandria database"}, "values": {"band_gap_eV": 4.14, "gap_type": "indirect", "valence_top_at": "near k = (0.33, 0, 0)", "conduction_bottom_at": "Γ", "least_direct_gap_eV": 4.19, "least_direct_gap_at": "Γ", "band_gap_with_spin_orbit_eV": 4.12, "gap_type_with_spin_orbit": "direct, or nearly so", "least_direct_gap_with_spin_orbit_eV": 4.12}, "ground_state": {"method": "r²SCAN", "program": "dft", "energy_above_hull_meV_per_atom": 92, "band_gap_eV": 3.1, "band_gap_with_spin_orbit_eV": 3.08, "magnetic_order": "none"}, "notes_on_the_results": {"on_the_method": {"known_error": "In our tests on 35 oxides of early transition metals to which it gave over 4 eV, HSE06's gap was always wider than the measured one, mostly an edge of absorption, by 1.0 eV on average."}}, "run_times": {"this_property": ["HSE06 single point with band energies, 2 runs (18 atoms, 32 k-points): 21 s (bands at 1 k-point) and 24 s (bands at 2 k-points) on 16 vCPUs (AMD EPYC).", "HSE06+SOC single point with band energies (18 atoms, 32 k-points, bands at 1 k-point): 84 s on 32 vCPUs (AMD EPYC).", "Together these used 57 vCPU-minutes."]}}